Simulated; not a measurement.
{"title": "an adsorbed ReF₄ taking F from the terrace, and leaving as ReF₅, on Re(0001) with 4 F on the cell's terrace", "sort": "a metal adatom's uptake of a ligand, and its desorption", "process": "chemical etching, by neutral molecules or atoms in a vacuum, with no ions, light or solvent", "equation": "*ReF₄ + *F → ReF₅(g)", "notation": "A star marks an atom or group that is bound to the metal, and (g) one molecule in the gas. The adatom is written with every ligand that touches it, whether or not that also touches the terrace.", "surface": "Re(0001), with one Re adatom as *ReF₄, and 4 further F on the terrace in each cell (3.8 per nm²). A learned potential relaxed 240 arrangements, and DFT 3 of the lowest that have just those ligands on the adatom, a further F near it and a whole terrace. The lowest that kept those ligands and the terrace in DFT began the search for paths. But the energies count from a form that r²SCAN+rVV10 puts about 0.33 eV lower. It came from a later check, which compared the minima that DFT had already met with any new ones that a learned potential proposed and DFT relaxed, with the further F at any distance. Another may be lower still.", "series": [{"series": "A metal's adatom takes a ligand from the terrace and desorbs (the element that it takes: F; the atoms of that element that it already has: 4; its other ligands, which are O atoms: 0; the atoms of that element on the cell's terrace: 4)", "what_changes": "the metal and its face", "here": "Re on Re(0001)"}, {"series": "A metal's adatom takes a ligand from the terrace and desorbs (the metal and its face: Re on Re(0001); the atoms of that element that it already has: 4; its other ligands, which are O atoms: 0; the atoms of that element on the cell's terrace: 4)", "what_changes": "the element that it takes", "here": "F"}, {"series": "A metal's adatom takes a ligand from the terrace and desorbs (the metal and its face: Re on Re(0001); the element that it takes: F; its other ligands, which are O atoms: 0; the atoms of that element on the cell's terrace: 4)", "what_changes": "the atoms of that element that it already has", "here": 4}, {"series": "A metal's adatom takes a ligand from the terrace and desorbs (the metal and its face: Re on Re(0001); the element that it takes: F; the atoms of that element that it already has: 4; its other ligands, which are O atoms: 0)", "what_changes": "the atoms of that element on the cell's terrace", "here": 4}], "method": {"slab": "The slab was cut from the bulk crystal, with 4 atomic layers. The lowest 2 are held at the bulk's places. For this record DFT relaxed all but the 32 held atoms of the slab's 73 (Re₆₅F₈), in a periodic cell of 11.01 by 11.01 Å at 120° (1.05 nm²) that is 22.5 Å high.", "dft": "Plane-wave PAW DFT, with a cutoff of 570 eV (around which the plane waves fade out), a 3×3 mesh of k-points centred on Γ, Gaussian smearing of 0.2 eV and a dipole correction. Each gas is one molecule in a box, at the same cutoff. Structures were converged on r²SCAN+rVV10's own forces, to 0.03 eV/Å unless a doubt says otherwise, by our optimiser, in which a learned potential only chooses the next point. Each energy is then a single point with a search for lower electronic states, magnetic ones included. The values in rev-vdW-DF2 and RPBE are such single points on r²SCAN+rVV10's structures, and not those methods' own minima or saddles. RPBE has no dispersion term, so can put a state that dispersion binds, as it does a large adsorbed molecule, far too high.", "search": "Paths were searched with the potential PET-MAD (PET-MAD-S 1.6, learned from r²SCAN without spin), with D3(BJ) added. From 2 choices of reacting atoms it relaxed 466 poses with the bonds half made, tried to climb from 23 of them to saddles, and drove the bonds from 40 other starts, and found 47 paths, repeats included. The choices were of these sorts: with F pulled along the terrace; with F pulled off the terrace. 6 of the lowest paths were then tried in DFT. Each saddle has a negative curvature in DFT, and was followed down on both sides. A lower path, or another reaction altogether, may exist. Beside those counts, a second search from 50 new starts, with another learned potential, offered DFT one further path. A further search with the first potential set a terrace's F down all around the group, and pulled it in from 8 places where it came to rest. That gave no path, or none that looked clearly better, for DFT to follow. The path from those searches leaves out a move of over 1 Å on the terrace. So a learned potential tried 264 hops, turns and uptakes, in search of a whole route, with any minima that the terrace's symmetry or an exchange of like atoms relates taken as one. DFT sized 1 route, by a few steps of relaxation at new minima, and across the proposed modes of new saddles. The record gives the best that DFT then followed, with each saddle converged and followed down on both sides. Not every saddle's vibrations were calculated, and at those without, only a few directions were tested for a second negative curvature.", "zero_point_terms": "They are harmonic, from the vibrations of 8 atoms at and around the reacting bonds, with all the others held.", "warnings": "The optimiser's points go through the program's interface for dynamics, which can warn of a trajectory's energy whenever the search jumps to an unrelated structure. A real change of electronic state at a given structure shows against its single point, and is then listed as a doubt."}, "known_errors": ["This sort of step hasn't been checked against measurements. In a related check of 14 measured bonds of H, O, Cl and I atoms to metals, r²SCAN+rVV10 overbound by a mean 12% (28% in the four with a halogen), where RPBE erred by 5%.", "In 25 such steps whose site and path were searched again, from other seeds and harder, the barrier moved by a mean 0.09 eV (16%). It fell by 0.1 to 0.2 eV in four, and rose by 0.1 to 0.5 eV in six. ", "Energies are electronic ones, extrapolated to no smearing, with no zero-point, thermal or entropy terms and no spin–orbit coupling. They hold for this slab and coverage, and the slab's size wasn't varied for this case.", "The adatom stands for one that a step edge, an ion or earlier etching has supplied, and the cost of making it isn't included. Real metals often etch through a thicker reacted layer, or as dimers and trimers, which weren't calculated."], "doubts": ["The leaving molecule has an open shell, for which semilocal DFT without spin–orbit coupling is less sure. That bears only on the energies to the gas."], "reacting_bonds": {"mechanism_searched": "The adatom binds one more F, which may also stay bound to the terrace. The path ends at the adsorbed ReF₅, if that has a minimum, and the desorption is then given only as an energy.", "bonds_to_form": ["Re65–F70"], "bonds_free_to_break_or_stay": ["Re50–F70"]}, "outcome": "5 saddles were found on the path. The step's largest rise is from the surface before the step to the products apart. At the path's end the new ligand is on 1 terrace atom.", "values": [{"quantity": "barrier", "definition": "The energy of saddle 5 less that of the surface before the step. It's the path's largest rise from a minimum to a later saddle.", "eV": {"r²SCAN+rVV10": 1.13, "rev-vdW-DF2": 1.03, "RPBE": 1.08}, "agreement": "The slab's 2 methods with dispersion span 0.10 eV, or 9% of r²SCAN+rVV10's value.", "zero_point_term_to_add_eV": {"r²SCAN+rVV10": -0.02}}, {"quantity": "reverse barrier", "definition": "The energy of saddle 5 less that of the path's end. It's the largest such rise on the way back from the path's end, from a minimum that has the new bond, and before any clearly lower one that lacks it.", "eV": {"r²SCAN+rVV10": 0.09, "rev-vdW-DF2": 0.07, "RPBE": 0.04}, "agreement": "The slab's 2 methods with dispersion span 0.02 eV.", "zero_point_term_to_add_eV": {"r²SCAN+rVV10": -0.01}}, {"quantity": "largest rise", "definition": "Each method's own largest rise from one state to a later one, between the reactants and the products, among the states that it calculated. In r²SCAN+rVV10 it's from the surface before the step to the products apart.", "eV": {"r²SCAN+rVV10": 4.4, "rev-vdW-DF2": 3.84, "RPBE": 2.38}, "agreement": "The slab's 2 methods with dispersion span 0.56 eV, or 13% of r²SCAN+rVV10's value.", "zero_point_term_to_add_eV": {"r²SCAN+rVV10": -0.01}}, {"quantity": "reaction energy", "definition": "The energy of the products apart less that of the surface before the step. It's negative where the step releases energy. The surface after is the lowest of 3 relaxed forms.", "eV": {"r²SCAN+rVV10": 4.4, "rev-vdW-DF2": 3.84, "RPBE": 2.38}, "agreement": "The slab's 2 methods with dispersion agree on the sign, and span 0.56 eV, or 13% of r²SCAN+rVV10's value. RPBE, without dispersion, has the same sign as r²SCAN+rVV10.", "zero_point_term_to_add_eV": {"r²SCAN+rVV10": -0.01}}, {"quantity": "reaction energy before anything leaves", "definition": "The energy of the path's end less that of the surface before the step. The path's end may not be the adsorbed product's lowest form.", "eV": {"r²SCAN+rVV10": 1.04, "rev-vdW-DF2": 0.96, "RPBE": 1.05}, "agreement": "The slab's 2 methods with dispersion agree on the sign, and span 0.08 eV, or 8% of r²SCAN+rVV10's value. RPBE, without dispersion, has the same sign as r²SCAN+rVV10.", "zero_point_term_to_add_eV": {"r²SCAN+rVV10": -0.01}}, {"quantity": "desorption energy of what leaves", "definition": "The energy of the products apart less that of the path's end. It includes the surface's relaxation afterwards, and no barrier to it was searched for. The path's end may not be the adsorbed product's lowest form.", "eV": {"r²SCAN+rVV10": 3.36, "rev-vdW-DF2": 2.89, "RPBE": 1.34}, "agreement": "The slab's 2 methods with dispersion agree on the sign, and span 0.47 eV, or 14% of r²SCAN+rVV10's value. RPBE, without dispersion, has the same sign as r²SCAN+rVV10.", "zero_point_term_to_add_eV": {"r²SCAN+rVV10": -0.01}}, {"quantity": "reaction energy to the lowest adsorbed product found", "definition": "The energy of the lowest adsorbed product found, less that of the surface before the step. It came from a later check, which compared the minima that DFT had already met with any new ones that a learned potential proposed and DFT relaxed. No path to it is given. In it the adatom is on 4 terrace atoms, and has F at 1.90 Å (clear of the terrace), F at 1.98 Å (on 1 terrace atom), F at 1.98 Å (on 1 terrace atom), F at 2.00 Å (on 1 terrace atom) and F at 2.00 Å (on 1 terrace atom).", "eV": {"r²SCAN+rVV10": 0.49, "rev-vdW-DF2": 0.48, "RPBE": 0.53}, "agreement": "The slab's 2 methods with dispersion agree on the sign, and span 0.01 eV, or 2% of r²SCAN+rVV10's value. RPBE, without dispersion, has the same sign as r²SCAN+rVV10."}, {"quantity": "desorption energy from the lowest adsorbed product found", "definition": "The energy of the products apart less that of this adsorbed product. No barrier to it was searched for.", "eV": {"r²SCAN+rVV10": 3.91, "rev-vdW-DF2": 3.37, "RPBE": 1.85}, "agreement": "The slab's 2 methods with dispersion agree on the sign, and span 0.54 eV, or 14% of r²SCAN+rVV10's value. RPBE, without dispersion, has the same sign as r²SCAN+rVV10."}], "rate_constants": {"about": "log₁₀ of rates in s⁻¹ over one saddle at one site, by harmonic transition-state theory. Each takes its method's energies, and r²SCAN+rVV10's quantum vibrations of the atoms that the zero-point terms cover, with those under 50 cm⁻¹ raised to that. The spread is that of the methods with dispersion. It isn't the whole error, since tunnelling, other paths, anharmonic motion and the other atoms' entropy are left out. None is given where a barrier is too low for the theory, or from a molecule that the method binds by under 3kT. They haven't been checked against measurements, and aren't rates of growth or etching.", "tables": [{"of": "From the surface before the step over saddle 5. The products lie above this saddle, so the whole step can be far slower.", "rates": [{"celsius": 25, "log10_per_second": {"r²SCAN+rVV10": -6.2, "rev-vdW-DF2": -4.5, "RPBE": -5.4}, "spread_in_decades": 1.7}, {"celsius": 250, "log10_per_second": {"r²SCAN+rVV10": 1.9, "rev-vdW-DF2": 2.9, "RPBE": 2.4}, "spread_in_decades": 1.0}, {"celsius": 600, "log10_per_second": {"r²SCAN+rVV10": 6.3, "rev-vdW-DF2": 6.9, "RPBE": 6.6}, "spread_in_decades": 0.6}]}, {"of": "Backwards from the path's end over saddle 5.", "rates": [{"celsius": 25, "log10_per_second": {"r²SCAN+rVV10": 11.2, "rev-vdW-DF2": 11.6, "RPBE": null}, "spread_in_decades": 0.4}, {"celsius": 250, "log10_per_second": {"r²SCAN+rVV10": 11.9, "rev-vdW-DF2": 12.1, "RPBE": null}, "spread_in_decades": 0.2}, {"celsius": 600, "log10_per_second": {"r²SCAN+rVV10": 12.3, "rev-vdW-DF2": null, "RPBE": null}}]}]}, "notes": ["In the surface after the step the other adsorbed F atoms are in the lowest arrangement that was relaxed for this record, so the energies to the gas include their rearranging."], "states": {"about": "All of these are r²SCAN+rVV10's, unless a key names another method. An atom's number is its place in the cell, and a bonded neighbour is any atom within about 1.3 times the sum of the covalent radii, which at a saddle can be a mere contact. Energies count from the surface before the step, with any arriving gas far away. An imaginary wavenumber is from DFT's curvature along a direction that the optimiser's model gave, so its size is a lower limit. Atoms' moments are Hirshfeld's. Where a molecule has no bound empty level, its LUMO is a state of its box. A d band's centre is taken from 10 eV below the Fermi level to 5 eV above. The dipole is the whole cell's, and is positive where its positive end is on top.", "in_order": [{"state": "the surface before the step", "is": "a minimum", "energy_eV": 0.0, "lengths_Å": {"Re65–F70": 5.07, "Re50–F70": 4.53}, "bonded_neighbours_Å": {"Re50": "9 Re at 2.59 to 2.76", "Re65": "F67 1.87, F66 1.87, F69 1.99, F68 1.99, Re54 2.39, Re59 2.99, Re58 2.99", "F70": "Re60 2.20, Re64 2.21, Re61 2.21"}, "bader_charges_e": {"Re50": 0.0, "Re65": 1.71, "F70": -0.69}, "moments_muB": {"cell": 1.02, "Re50": 0.0, "Re65": 0.85, "F70": 0.0}, "work_function_eV": 5.61, "d_band_centres_from_the_fermi_level_eV": {"Re50": -0.77, "Re65": -0.94}, "dipole_e_Å": -0.17}, {"state": "the path's start", "is": "a minimum", "energy_eV": 0.0, "lengths_Å": {"Re65–F70": 5.07, "Re50–F70": 4.53}}, {"state": "saddle 1", "is": "a saddle", "energy_eV": 0.5, "lengths_Å": {"Re65–F70": 5.26, "Re50–F70": 3.65}, "angles_deg": {"Re50–F70–Re65": 54}, "imaginary_wavenumber_per_cm": 81, "bonded_neighbours_Å": {"Re50": "9 Re at 2.60 to 2.79", "Re65": "F67 1.87, F66 1.87, F68 1.99, F69 1.99, Re54 2.39, Re59 2.99, Re58 3.01", "F70": "Re61 2.16, Re64 2.35, Re49 2.41"}, "bader_charges_e": {"Re50": -0.02, "Re65": 1.71, "F70": -0.69}, "moments_muB": {"cell": 1.03, "Re50": 0.01, "Re65": 0.85, "F70": 0.0}, "work_function_eV": 5.68, "dipole_e_Å": -0.22, "other_bonds_since_the_reactants": "Re49–F70 formed, and Re60–F70 parted"}, {"state": "intermediate 1", "is": "a minimum", "energy_eV": 0.24, "lengths_Å": {"Re65–F70": 4.25, "Re50–F70": 2.25}, "other_bonds_since_the_reactants": "Re49–F70 formed, and Re60–F70 and Re64–F70 parted"}, {"state": "saddle 2", "is": "a saddle", "energy_eV": 0.51, "lengths_Å": {"Re65–F70": 4.16, "Re50–F70": 1.98}, "angles_deg": {"Re50–F70–Re65": 77}, "imaginary_wavenumber_per_cm": 126, "bonded_neighbours_Å": {"Re50": "F70 1.98, 9 Re at 2.69 to 2.78", "Re65": "F67 1.87, F66 1.87, F68 1.99, F69 1.99, Re54 2.39, Re58 2.98, Re59 3.00", "F70": "Re50 1.98"}, "bader_charges_e": {"Re50": 0.32, "Re65": 1.72, "F70": -0.66}, "moments_muB": {"cell": 0.99, "Re50": 0.0, "Re65": 0.84, "F70": 0.0}, "work_function_eV": 5.75, "dipole_e_Å": -0.26, "other_bonds_since_the_reactants": "Re60–F70 and Re64–F70 parted"}, {"state": "intermediate 2", "is": "a minimum", "energy_eV": 0.35, "lengths_Å": {"Re65–F70": 4.0, "Re50–F70": 1.89}, "other_bonds_since_the_reactants": "Re60–F70, Re61–F70 and Re64–F70 parted"}, {"state": "saddle 3", "is": "a saddle", "energy_eV": 0.77, "lengths_Å": {"Re65–F70": 3.96, "Re50–F70": 1.88}, "angles_deg": {"Re50–F70–Re65": 80}, "imaginary_wavenumber_per_cm": 91, "bonded_neighbours_Å": {"Re50": "F70 1.88, 9 Re at 2.69 to 2.91", "Re65": "F66 1.86, F67 1.86, F69 1.99, F68 1.99, Re54 2.39, Re59 2.98, Re58 2.99", "F70": "Re50 1.88"}, "bader_charges_e": {"Re50": 0.4, "Re65": 1.72, "F70": -0.61}, "moments_muB": {"cell": 0.95, "Re50": 0.0, "Re65": 0.82, "F70": 0.0}, "work_function_eV": 5.86, "dipole_e_Å": -0.33, "other_bonds_since_the_reactants": "Re51–F72, Re60–F70, Re61–F70 and Re64–F70 parted"}, {"state": "intermediate 3", "is": "a minimum", "energy_eV": 0.42, "lengths_Å": {"Re65–F70": 3.96, "Re50–F70": 1.87}, "bonded_neighbours_Å": {"Re50": "F70 1.87, 9 Re at 2.70 to 2.94", "Re65": "F67 1.87, F66 1.87, F68 1.99, F69 1.99, Re54 2.40, Re59 2.95, Re58 2.98", "F70": "Re50 1.87"}, "bader_charges_e": {"Re50": 0.39, "Re65": 1.7, "F70": -0.6}, "moments_muB": {"cell": 0.95, "Re50": 0.0, "Re65": 0.82, "F70": 0.0}, "work_function_eV": 5.76, "dipole_e_Å": -0.27, "other_bonds_since_the_reactants": "Re57–F72 and Re60–F72 formed, and Re51–F72, Re55–F72, Re60–F70, Re61–F70 and Re64–F70 parted"}, {"state": "saddle 4", "is": "a saddle", "energy_eV": 0.48, "lengths_Å": {"Re65–F70": 3.76, "Re50–F70": 1.87}, "angles_deg": {"Re50–F70–Re65": 81}, "imaginary_wavenumber_per_cm": 35, "bonded_neighbours_Å": {"Re50": "F70 1.87, 9 Re at 2.73 to 2.91", "Re65": "F67 1.86, F66 1.93, F68 1.98, F69 1.99, Re54 2.40, Re59 2.83, Re58 3.09", "F70": "Re50 1.87"}, "bader_charges_e": {"Re50": 0.4, "Re65": 1.65, "F70": -0.61}, "moments_muB": {"cell": 0.94, "Re50": 0.0, "Re65": 0.83, "F70": 0.0}, "work_function_eV": 5.65, "dipole_e_Å": -0.21, "other_bonds_since_the_reactants": "Re57–F72 and Re60–F72 formed, and Re51–F72, Re55–F72, Re60–F70, Re61–F70 and Re64–F70 parted"}, {"state": "intermediate 4", "is": "a minimum", "energy_eV": 0.47, "lengths_Å": {"Re65–F70": 3.68, "Re50–F70": 1.88}, "other_bonds_since_the_reactants": "Re55–F66, Re57–F72 and Re60–F72 formed, and Re51–F72, Re55–F72, Re60–F70, Re61–F70 and Re64–F70 parted"}, {"state": "saddle 5", "is": "a saddle", "energy_eV": 1.13, "lengths_Å": {"Re65–F70": 2.48, "Re50–F70": 2.02}, "angles_deg": {"Re50–F70–Re65": 108}, "imaginary_wavenumber_per_cm": 138, "bonded_neighbours_Å": {"Re50": "F70 2.02, 9 Re at 2.71 to 2.79", "Re65": "F67 1.87, F68 1.95, F66 1.98, F69 2.06, F70 2.48, Re54 2.44, Re59 2.81, Re55 2.88", "F70": "Re50 2.02, Re65 2.48"}, "bader_charges_e": {"Re50": 0.31, "Re65": 1.74, "F70": -0.68}, "moments_muB": {"cell": 0.87, "Re50": 0.01, "Re65": 0.81, "F70": 0.0}, "work_function_eV": 5.85, "dipole_e_Å": -0.32, "other_bonds_since_the_reactants": "Re55–Re65, Re55–F66, Re57–F72 and Re60–F72 formed, and Re51–F72, Re55–F72, Re60–F70, Re61–F70 and Re64–F70 parted"}, {"state": "the path's end", "is": "a minimum", "energy_eV": 1.04, "lengths_Å": {"Re65–F70": 2.13, "Re50–F70": 2.19}, "bonded_neighbours_Å": {"Re50": "F70 2.19, 9 Re at 2.68 to 2.80", "Re65": "F67 1.89, F68 1.97, F66 1.97, F69 2.11, F70 2.13, Re54 2.46, Re59 2.76, Re55 2.77", "F70": "Re65 2.13, Re50 2.19"}, "bader_charges_e": {"Re50": 0.21, "Re65": 1.79, "F70": -0.69}, "moments_muB": {"cell": 0.89, "Re50": 0.01, "Re65": 0.79, "F70": 0.02}, "work_function_eV": 6.03, "dipole_e_Å": -0.42, "other_bonds_since_the_reactants": "Re55–Re65, Re55–F66, Re57–F72 and Re60–F72 formed, and Re51–F72, Re55–F72, Re60–F70, Re61–F70 and Re64–F70 parted"}, {"state": "the surface after the step", "is": "a minimum", "bonded_neighbours_Å": {"Re50": "F72 2.21, 9 Re at 2.62 to 2.87"}, "bader_charges_e": {"Re50": 0.11}, "work_function_eV": 4.97, "dipole_e_Å": 0.21}, {"state": "the leaving gas", "is": "a molecule of ReF₅", "lengths_Å": {"Re65–F70": 1.9}, "bonded_neighbours_Å": {"Re65": "F69 1.81, F67 1.81, F66 1.81, F68 1.90, F70 1.90", "F70": "Re65 1.90"}, "bader_charges_e": {"Re65": 2.84, "F70": -0.62}, "moments_muB": {"molecule": 2.0, "Re65": 1.47, "F68": 0.18, "F70": 0.18}, "homo_lumo_gap_eV": {"r²SCAN+rVV10": 1.9}}]}, "structures": {"about": "Positions in Å of the reacting groups and the atoms that hold them, with the vacuum along +z. The minima and saddles are r²SCAN+rVV10's. The slab is periodic in its plane, so two bonded atoms may be printed a cell apart.", "the path's start": "Re49 1.37 0.82 12.58; Re50 0.02 3.16 12.58; Re54 2.71 3.15 12.74; Re55 1.40 5.52 12.55; Re58 5.55 3.18 12.66; Re59 4.15 5.60 12.66; Re60 2.71 7.91 12.61; Re61 -1.32 0.82 12.69; Re64 5.57 7.92 12.60; Re65 3.62 3.68 14.88; F66 2.16 4.35 15.84; F67 3.47 2.08 15.84; F68 4.17 5.59 14.83; F69 5.55 3.20 14.83; F70 -1.37 -0.87 14.11", "saddle 1": "Re49 1.35 0.81 12.59; Re50 0.03 3.19 12.59; Re54 2.71 3.14 12.73; Re55 1.39 5.53 12.56; Re58 5.55 3.17 12.65; Re59 4.16 5.63 12.67; Re60 2.73 7.92 12.57; Re61 -1.31 0.74 12.72; Re64 5.53 7.97 12.58; Re65 3.59 3.70 14.87; F66 2.13 4.40 15.80; F67 3.42 2.12 15.85; F68 4.18 5.60 14.83; F69 5.52 3.20 14.83; F70 -0.10 -0.01 14.34", "saddle 2": "Re49 1.37 0.80 12.56; Re50 0.01 3.17 12.75; Re54 2.72 3.13 12.71; Re55 1.38 5.50 12.54; Re58 5.54 3.18 12.66; Re59 4.14 5.63 12.67; Re60 2.77 7.93 12.58; Re61 -1.32 0.74 12.68; Re64 5.53 7.96 12.57; Re65 3.60 3.67 14.86; F66 2.13 4.36 15.78; F67 3.43 2.07 15.82; F68 4.19 5.57 14.84; F69 5.53 3.17 14.82; F70 -0.31 2.30 14.50", "saddle 3": "Re49 1.35 0.80 12.56; Re50 0.02 3.19 12.93; Re54 2.70 3.13 12.70; Re55 1.35 5.56 12.54; Re58 5.53 3.18 12.66; Re59 4.17 5.62 12.66; Re60 2.74 7.92 12.57; Re61 -1.33 0.74 12.64; Re64 5.53 7.98 12.57; Re65 3.58 3.70 14.85; F66 2.11 4.36 15.78; F67 3.44 2.09 15.80; F68 4.10 5.62 14.81; F69 5.51 3.21 14.82; F70 -0.33 3.04 14.78", "saddle 4": "Re49 1.34 0.81 12.56; Re50 0.00 3.20 12.96; Re54 2.72 3.10 12.64; Re55 1.37 5.53 12.61; Re58 5.51 3.18 12.68; Re59 4.16 5.66 12.62; Re60 2.79 7.92 12.59; Re61 -1.32 0.76 12.64; Re64 5.53 7.99 12.54; Re65 3.39 3.99 14.77; F66 1.84 5.08 15.15; F67 2.83 2.63 15.92; F68 4.28 5.76 14.76; F69 5.21 3.21 14.91; F70 -0.25 3.04 14.81", "saddle 5": "Re49 1.35 0.79 12.56; Re50 0.02 3.17 12.78; Re54 2.76 3.13 12.56; Re55 1.39 5.60 12.70; Re58 5.48 3.17 12.68; Re59 4.17 5.66 12.64; Re60 2.80 7.94 12.58; Re61 -1.32 0.78 12.64; Re64 5.52 7.98 12.55; Re65 2.93 4.24 14.72; F66 1.47 5.56 14.91; F67 2.63 3.44 16.39; F68 4.21 5.70 14.82; F69 4.74 3.26 14.83; F70 0.72 3.12 14.67", "the path's end": "Re49 1.36 0.80 12.56; Re50 0.05 3.18 12.75; Re54 2.77 3.14 12.51; Re55 1.37 5.61 12.68; Re58 5.47 3.16 12.69; Re59 4.15 5.65 12.70; Re60 2.80 7.94 12.58; Re61 -1.31 0.78 12.65; Re64 5.52 7.98 12.56; Re65 2.78 4.31 14.68; F66 1.38 5.69 14.87; F67 2.75 3.81 16.50; F68 4.18 5.67 14.88; F69 4.57 3.21 14.74; F70 0.96 3.21 14.74"}, "run_times": ["search for an adatom's site with the learned potential PET-MAD and D3(BJ), 2 runs (73 atoms): 523 to 965 s each on 16 vCPUs (AMD EPYC, Intel Xeon).", "r²SCAN+rVV10 relaxation, with the learned potential PET-MAD choosing the steps, 17 runs (67 to 73 atoms): 132 to 2,725 s each on 16 vCPUs (AMD EPYC, AMD EPYC 9755, Intel Xeon, Intel Xeon 6975P-C).", "r²SCAN+rVV10 single point, with a search for lower electronic states, 29 runs (67 to 73 atoms): 371 to 3,654 s each on 16 vCPUs (AMD EPYC, AMD EPYC 9755, Intel Xeon, Intel Xeon 6975P-C).", "r²SCAN+rVV10 relaxations of a molecule in the DFT code, from several shapes and spins (6 atoms): 1,442 s on 8 vCPUs (Intel Xeon).", "starts for a second search with the learned potential PET-MAD and D3(BJ), 2 runs (73 atoms): 178 to 392 s each on 8 vCPUs (AMD EPYC, Intel Xeon).", "searches for saddles and their ends with a learned potential, and not DFT, 7 runs (73 atoms): 8 to 48 s each on one shared H100.", "single points on a second search's paths with the learned potential PET-MAD and D3(BJ), 2 runs (73 atoms): 54 s each on 4 vCPUs (AMD EPYC).", "search for the step's paths with the learned potential PET-MAD and D3(BJ), 2 runs (73 atoms): 625 to 1,944 s each on 16 vCPUs (AMD EPYC, Intel Xeon).", "a run of the DFT code that needed more memory (73 atoms): 4,353 s on 16 vCPUs (AMD EPYC).", "r²SCAN+rVV10 search for saddles and their ends in the DFT code, with the learned potential PET-MAD choosing the steps (73 atoms): 12,008 s on 32 vCPUs (Intel Xeon).", "relaxations with the learned potential PET-MAD and D3(BJ) (67 atoms): 206 s on 8 vCPUs (Intel Xeon).", "r²SCAN+rVV10 relaxation of a molecule in the DFT code, with the learned potential PET-MAD choosing the steps, 2 runs (6 atoms): 65 to 185 s each on 8 vCPUs (AMD EPYC, Intel Xeon).", "r²SCAN+rVV10 single point of a molecule in the DFT code, with a search for lower electronic states, 2 runs (6 atoms): 30 to 81 s each on 8 vCPUs (AMD EPYC, Intel Xeon).", "rev-vdW-DF2 single point of a molecule in the DFT code, with a search for lower electronic states (6 atoms): 125 s on 8 vCPUs (Intel Xeon).", "RPBE single point of a molecule in the DFT code, with a search for lower electronic states (6 atoms): 70 s on 8 vCPUs (Intel Xeon).", "rev-vdW-DF2 single point, with a search for lower electronic states, 3 runs (73 atoms): 444 to 626 s each on 16 vCPUs (AMD EPYC 9755).", "RPBE single point, with a search for lower electronic states, 3 runs (73 atoms): 410 to 485 s each on 16 vCPUs (AMD EPYC 9755).", "rev-vdW-DF2 single points on 3 structures in the DFT code, with a search for lower electronic states (73 atoms): 1,833 s on 16 vCPUs (Intel Xeon).", "RPBE single points on 3 structures in the DFT code, with a search for lower electronic states (73 atoms): 1,213 s on 16 vCPUs (Intel Xeon).", "r²SCAN+rVV10 force constants by finite differences in the DFT code, 8 runs (67 to 73 atoms): 448 to 7,929 s each on 16 vCPUs (AMD EPYC, AMD EPYC 9755, Intel Xeon).", "r²SCAN+rVV10 force constants by finite differences in the DFT code (6 atoms): 1,120 s on 8 vCPUs (Intel Xeon).", "search for paths from an adatom's other sides with the learned potential PET-MAD and D3(BJ) (73 atoms): 1,731 s on 16 vCPUs (AMD EPYC).", "relaxations with a learned potential, and not DFT (73 atoms): 1 s on one shared H100.", "r²SCAN+rVV10 rough relaxation of a proposed saddle across its mode in the DFT code, with the learned potential PET-MAD choosing the steps, 5 runs (73 atoms): 938 to 1,216 s each on 16 vCPUs (AMD EPYC 9755, Intel Xeon 6975P-C).", "r²SCAN+rVV10 rough relaxation of a proposed minimum in the DFT code, with the learned potential PET-MAD choosing the steps, 4 runs (73 atoms): 853 to 1,447 s each on 16 vCPUs (AMD EPYC 9755, Intel Xeon 6975P-C).", "r²SCAN+rVV10 search for saddles and their ends in the DFT code, with the learned potential PET-MAD choosing the steps (73 atoms): 28,878 s on 16 vCPUs (AMD EPYC 9755).", "rev-vdW-DF2 single points on 7 structures in the DFT code, with a search for lower electronic states (73 atoms): 3,694 s on 16 vCPUs (AMD EPYC 9755).", "RPBE single points on 7 structures in the DFT code, with a search for lower electronic states (73 atoms): 4,100 s on 16 vCPUs (AMD EPYC 9755)."]}